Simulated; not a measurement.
{"formula": "Ca2Mn2As2N", "space_group": "I4/mmm", "property": "Bader charges", "method": {"name": "r²SCAN, with Bader's analysis of the density", "program": "our DFT code", "known_error": "In our tests on over 100 crystals, our DFT code's and VASP's mean charges of an element differed by 0.01 e in the median, and by about 0.3 e at most, in perchlorates, where our DFT code's match a calculation with all the electrons."}, "notes": ["A Bader charge is not an oxidation state: in a salt it's usually smaller, and in an alloy it also counts how the atoms share the space.", "Our own script averages the atoms' charges, and gives any maximum of the density on a bond between two like atoms of a non-metal or metalloid to those atoms.", "Electrons between the atoms, as in an electride, count as an atom's unless the density has a maximum there.", "The remaining notes are on the crystal's structure and ground state.", "r²SCAN can give a metal moments that are too large, or that the real one lacks, and can choose the wrong order."], "structure": {"cell": {"a": 4.128, "c": 14.961}, "sites": [["Ca", "4e", 0, 0, 0.1641], ["Mn", "4c", 0, 0.5, 0], ["As", "4e", 0, 0, 0.3716], ["N", "2a", 0, 0, 0]], "relaxed_in": "r²SCAN", "starting_structure": "a calculated one from the Alexandria database"}, "values": {"mean_charges_e": {"Ca": 1.4, "Mn": 1.12, "As": -1.67, "N": -1.68}, "mean_basin_volumes_Å3": {"Ca": 13.5, "Mn": 11.1, "As": 32.9, "N": 12.5}}, "ground_state": {"method": "r²SCAN", "program": "our DFT code", "energy_above_hull_meV_per_atom": 0, "magnetic_order": "antiferromagnetic"}, "run_times": {"this_property": ["Our DFT code, r²SCAN single point with Bader charges (14 atoms, 392 k-points, spin-polarised): 26 s on 16 vCPUs (Intel Xeon)."]}}